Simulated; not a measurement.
{"formula": "MoS2", "space_group": "R3m", "property": "a dopant's or impurity's charge states, levels and formation energy", "of": {"defect": "Na on Mo's site"}, "series": ["Guests on Mo's site in MoS2 (R3m)", "Na on Mo's site in different crystals"], "results": {"r²SCAN+rVV10": {"method": {"name": "r²SCAN+rVV10 supercell at one k-point, searched from several starting structures in PBEsol, corrected for its size, and set against HSE06's band edges, with the energies of the states that are stable or nearly so from a larger supercell of 96 atoms at four k-points", "program": "VASP 6.6.1 for the supercells and the alignment of the band edges, and our DFT code for the host's permittivities, gap in HSE06 and competing phases, with our own scripts for the search, the relaxations and the size correction", "known_error": "As it's run here, against 16 measured levels of s and p elements on a site (12 in Si or Ge), this method was 0.09 eV off on average, or 7% of the gap (34% at worst), where guessing mid-gap is 31% off. That passed our mark. It gave no value for 2 more. The tests of the method as it's run here weren't blind: the calculation, and our rules for which values count, were refined after results on those cases had been seen, though nothing was fitted to them. Formation energies were checked only for 8 interstitial 3d metals in Si, and were 0.43 eV (16%) from measured ones on average, and mostly too low.", "formation_energies": "They are VASP's, all raised by 0.04 eV, which is our DFT code's difference from it on single points at a charge of −1, each with its own elements. That is because VASP's PAW files here are lighter."}, "values": {"host_band_gap_in_HSE06_eV": 1.43, "stable_charges": [0, -1, -2, -3], "transition_levels": [{"charges": "0/-1", "above_valence_band_eV": 0.21, "below_conduction_band_eV": 1.22}, {"charges": "-1/-2", "above_valence_band_eV": 0.76, "below_conduction_band_eV": 0.67}, {"charges": "-2/-3", "above_valence_band_eV": 1.18, "below_conduction_band_eV": 0.25}], "formation_energy_with_fermi_level_at_valence_band_top_eV": {"+1": 4.97, "0": 4.8, "-1": 5.01, "-2": 5.77, "-3": 6.95, "-4": 8.76}, "formation_energy_with_fermi_level_in_mid_gap_eV": 4.3, "growth_for_these_energies": {"favours_the_defect": "most", "chemical_potentials_from_elements_at_0_K_eV": {"Na": -1.89, "Mo": -2.72}, "in_equilibrium_with": ["solid NaS₂ from the Materials Project"]}, "unpaired_electrons": {"0": 1, "-1": null, "-2": 1, "-3": 0}, "capture_of_a_carrier": {"check_of_the_relaxation_energy": {"method": "r²SCAN+rVV10 in VASP, on its own structures, corrected for each cell's size", "in_the_first_supercell_at_one_k_point_eV": 0.04, "in_96_atoms_with_four_k_points_eV": 0.04}, "charge_before": -2, "captures": "hole", "zero_phonon_line_eV": 0.76, "relaxation_energy_eV": 0.04, "mean_phonon_energy_meV": null, "huang_rhys_factor": null, "classical_barrier_to_nonradiative_capture_eV": null, "emission_peak_if_radiative_eV": 0.71, "emission_width_at_300_K_eV": 0.11}}, "bader_charges": {"method": "Bader's partition of r²SCAN+rVV10's density in our DFT code, on VASP's structures and spins, in units of e. They are usually much smaller than formal charges.", "by_the_cell's_charge": {"0": {"guest": 0.81, "atom_that_it_replaces": 1.33, "nearest_neighbours": [{"element": "S", "count": 6, "mean_charge": -0.68, "in_the_perfect_crystal": -0.66}]}, "−1": {"guest": 0.81, "atom_that_it_replaces": 1.33, "nearest_neighbours": [{"element": "S", "count": 6, "mean_charge": -0.71, "in_the_perfect_crystal": -0.66}]}, "−2": {"guest": 0.81, "atom_that_it_replaces": 1.33, "nearest_neighbours": [{"element": "S", "count": 6, "mean_charge": -0.73, "in_the_perfect_crystal": -0.66}]}, "−3": {"guest": 0.81, "atom_that_it_replaces": 1.33, "nearest_neighbours": [{"element": "S", "count": 6, "mean_charge": -0.76, "in_the_perfect_crystal": -0.66}]}}}, "second_code": {"method": "Our DFT code repeated the stable states in r²SCAN+rVV10 as single points on VASP's structures and spins, with its own PAW files and its own energies of the elements. It then searched each for a lower electronic state, with the spin free and the atoms held. The structures, the band edges, any change in a larger supercell and any hydrogen-like estimate are taken from the first calculation, so those aren't checked.", "levels_above_valence_band": {"(0/−1)": {"VASP_eV": 0.21, "dft_eV": 0.2, "difference_as_percent_of_the_gap": -1.1}, "(−1/−2)": {"VASP_eV": 0.76, "dft_eV": 0.74, "difference_as_percent_of_the_gap": -1.6}, "(−2/−3)": {"VASP_eV": 1.18, "dft_eV": 1.16, "difference_as_percent_of_the_gap": -1.9}}, "formation_energy_from_the_elements_in_mid_gap": {"VASP_eV": 5.08, "dft_eV": 5.12, "difference_as_percent": 0.8}, "search_by_charge": {"0": "It found no state more than 0.05 eV lower.", "−1": "It found no state more than 0.05 eV lower.", "−2": "It found no state more than 0.05 eV lower.", "−3": "It found no state more than 0.05 eV lower."}}, "g0w0": {"method": "Our DFT code ran G₀W₀ from r²SCAN, without spin–orbit coupling, on the host's own cell, with a k-mesh of 9×9×4, and on the defect's closed shells, with the supercell's 48 sites and one k-point. A closed shell's quasiparticle gives the level with the atoms held, and our own code corrects that for the cell's size, taking its charge as a point. It also adds the change that treating the layers as dielectric slabs makes to r²SCAN+rVV10's level in that cell. VASP's energy of the relaxation that follows is added where an electron leaves, and subtracted where one arrives. A level that takes several electrons at once is the mean of its steps. These levels weren't converged in the cell's size or checked against measurements, and a d or f level can depend strongly on the functional from which G₀W₀ starts.", "host's_gap_eV": 1.37, "levels": {"(−2/−3)": {"r²SCAN+rVV10's_level_as_percent_of_HSE06's_gap": 83, "G₀W₀'s_level_above_its_valence_band_eV": 1.25, "as_percent_of_its_gap": 91, "steps": [{"from_charge": -3, "to_charge": -2, "G₀W₀'s_level_with_the_atoms_held_eV": 1.17, "r²SCAN+rVV10's_relaxation_energy_eV": 0.04, "change_in_a_larger_supercell_eV": 0.04}]}}}}, "HSE06": {"method": {"name": "HSE06 supercell at one k-point, with the atoms relaxed from where r²SCAN+rVV10 left them after a search in PBEsol, and corrected for its size, with r²SCAN+rVV10's changes of energy in a larger supercell of 96 atoms at four k-points", "program": "Our DFT code, after the semilocal runs in VASP 6.6.1, with our own scripts for the search, the relaxations and the size correction", "known_error": "As it's run here, against 18 measured levels of s and p elements on a site (13 in Si or Ge), this method was 0.08 eV off on average, or 9% of the gap (36% at worst), and mostly too high, where guessing mid-gap is 32% off. That passed our mark. The tests of the method as it's run here weren't blind: the calculation, and our rules for which values count, were refined after results on those cases had been seen, though nothing was fitted to them."}, "values": {"host_band_gap_eV": 1.3, "stable_charges": [0, -1, -2, -3], "transition_levels": [{"charges": "0/-1", "above_valence_band_eV": 0.05, "below_conduction_band_eV": 1.25}, {"charges": "-1/-2", "above_valence_band_eV": 0.62, "below_conduction_band_eV": 0.68}, {"charges": "-2/-3", "above_valence_band_eV": 1.07, "below_conduction_band_eV": 0.23}], "capture_of_a_carrier": {"charge_before": -1, "captures": "electron", "zero_phonon_line_eV": 0.68, "relaxation_energy_eV": 0.03, "mean_phonon_energy_meV": null, "huang_rhys_factor": null, "classical_barrier_to_nonradiative_capture_eV": null, "emission_peak_if_radiative_eV": 0.66, "emission_width_at_300_K_eV": 0.09}}}, "DD-RSH-CAM": {"method": {"name": "DD-RSH-CAM supercell at one k-point, with the atoms relaxed from where r²SCAN+rVV10 left them after a search in PBEsol, and corrected for its size, with r²SCAN+rVV10's changes of energy in a larger supercell of 96 atoms at four k-points", "program": "Our DFT code, after the semilocal runs in VASP 6.6.1, with our own scripts for the search, the relaxations and the size correction", "known_error": "As it's run here, against 16 measured levels of s and p elements on a site (13 in Si or Ge), this method was 0.10 eV off on average, or 10% of the gap (42% at worst), and mostly too high, where guessing mid-gap is 31% off. That passed our mark. It gave no value for 2 more. The tests of the method as it's run here weren't blind: the calculation, and our rules for which values count, were refined after results on those cases had been seen, though nothing was fitted to them."}, "values": {"host_band_gap_eV": 1.32, "stable_charges": [0, -1, -2, -3], "transition_levels": [{"charges": "0/-1", "above_valence_band_eV": 0.07, "below_conduction_band_eV": 1.25}, {"charges": "-1/-2", "above_valence_band_eV": 0.63, "below_conduction_band_eV": 0.69}, {"charges": "-2/-3", "above_valence_band_eV": 1.08, "below_conduction_band_eV": 0.24}], "capture_of_a_carrier": {"charge_before": -1, "captures": "electron", "zero_phonon_line_eV": 0.69, "relaxation_energy_eV": 0.03, "mean_phonon_energy_meV": null, "huang_rhys_factor": null, "classical_barrier_to_nonradiative_capture_eV": null, "emission_peak_if_radiative_eV": 0.66, "emission_width_at_300_K_eV": 0.08}}}}, "agreement": "The functionals r²SCAN+rVV10, HSE06 and DD-RSH-CAM agree that this defect can turn negative (an acceptor level), and that it is stable at a charge of 0, −1, −2 and −3. A level counts here however deep it is, and needn't dope the crystal. Of the levels that can be compared, (0/−1) differs most: r²SCAN+rVV10, HSE06 and DD-RSH-CAM put it 15%, 4% and 5% of the way up their gaps, and differ by 11% of the gap. These results aren't independent: the hybrids start from r²SCAN+rVV10's structures and spins, or from each other's, and try no other charge, and r²SCAN+rVV10 takes HSE06's band edges.", "formation_energy_from_the_elements_in_mid_gap": {"about": "The guest comes from its element at 0 K, and any atom that it replaces returns to its own, so no compound limits their chemical potentials. The Fermi level is in the middle of HSE06's gap, and each method has its own lowest charge there. The elements have r²SCAN's structures and magnetic orders in each method, but for weak moments and moves worth under 0.05 eV, and any change that r²SCAN found in a larger supercell is added in each. Unless it's noted otherwise, the r²SCAN and rev-vdW-DF2 values are VASP's, shifted by our DFT code's difference from it on single points in r²SCAN. The HSE06 value comes from the same code and supercells as its levels, with no dispersion forces. The rev-vdW-DF2 value comes from single points in VASP on r²SCAN's structures and spins, at each charge within 0.5 eV of the lowest in r²SCAN. HSE06's and rev-vdW-DF2's formation energies haven't been checked against measurements. The charge in mid-gap is −1 in r²SCAN+rVV10, −2 in HSE06, −2 in rev-vdW-DF2. HSE06's value rests on elemental Mo, and a hybrid is poorly suited to a metal with partly filled d bands.", "r²SCAN+rVV10": {"program": "VASP, shifted towards our DFT code", "charge": -1, "energy_eV": 5.12}, "HSE06": {"program": "our DFT code", "charge": -2, "energy_eV": 5.6, "by_charge_with_fermi_level_at_valence_band_top_eV": {"0": 6.23, "−1": 6.28, "−2": 6.9, "−3": 7.96}}, "rev-vdW-DF2": {"program": "VASP, shifted towards our DFT code", "charge": -2, "energy_eV": 5.14}, "agreement": {"on_the_sign": "they agree", "spread_eV": 0.48, "spread_as_percent_of_the_mean_size": 9}}, "explaining_quantities": {"about": "These are for the first supercell, and the charges that came out stable, except those whose energy is only an estimate. Each functional relaxes from the last one's structure, and stops once it's predicted to gain under 8 meV more (16 in r²SCAN, after its first step), so distances may be a few hundredths of an Å off its own minimum, or still the last one's. One k-point can split bonds that should be equal, by as much as 6% for a soft centre in a narrow gap, and so a splitting of that size doesn't show a real distortion. A guest's move off its site may be false too. Orbitals are Kohn–Sham ones at the supercell's one k-point, which misses the band edges, and count from that functional's own valence-band top with no correction for the cell's charge, so they aren't transition levels. The nearest atoms needn't all be bonded.", "host_band_edges_on_r²SCAN+rVV10's_structure_with_the_mean_potentials_aligned": {"r²SCAN+rVV10": {"valence_band_top_eV": 0.0, "conduction_band_bottom_eV": 1.03}, "HSE06": {"valence_band_top_eV": -0.29, "conduction_band_bottom_eV": 1.14}}, "host_static_permittivity_in_r²SCAN_principal_values": [5.9, 14.9, 14.9], "r²SCAN+rVV10": {"moments_and_shares": "within VASP's atomic spheres", "nearest_atoms_of_the_replaced_atom_Å": {"S": [2.4, 2.4, 2.4, 2.4, 2.4, 2.4]}, "by_charge": {"0": {"nearest_atoms_Å": {"S": [2.57, 2.57, 2.57, 2.58, 2.58, 2.6]}, "guest_off_its_site_Å": 0.07, "largest_move_of_a_host_atom_Å": 0.26, "the_cell's_moment_μB": 1, "moment_on_the_guest_μB": 0.0, "highest_filled_orbital": {"eV": -0.42, "percent_on_the_guest": 0}, "lowest_empty_orbital": {"eV": -0.1, "percent_on_the_guest": 0}}, "-1": {"is_settled": false, "nearest_atoms_Å": {"S": [2.57, 2.57, 2.57, 2.58, 2.58, 2.59]}, "guest_off_its_site_Å": 0.03, "largest_move_of_a_host_atom_Å": 0.21, "the_cell's_moment_μB": 2, "moment_on_the_guest_μB": 0.0, "highest_filled_orbital": {"eV": -0.26, "percent_on_the_guest": 0}, "lowest_empty_orbital": {"eV": 0.12, "percent_on_the_guest": 0}}, "-2": {"no_atom_moved_in_this_functional": true, "nearest_atoms_Å": {"S": [2.57, 2.57, 2.58, 2.58, 2.59, 2.59]}, "guest_off_its_site_Å": 0.04, "largest_move_of_a_host_atom_Å": 0.26, "the_cell's_moment_μB": 1, "moment_on_the_guest_μB": 0.0, "highest_filled_orbital": {"eV": -0.12, "percent_on_the_guest": 0}, "lowest_empty_orbital": {"eV": 0.21, "percent_on_the_guest": 0}}, "-3": {"nearest_atoms_Å": {"S": [2.56, 2.56, 2.56, 2.57, 2.57, 2.57]}, "guest_off_its_site_Å": 0.02, "largest_move_of_a_host_atom_Å": 0.21, "the_cell's_moment_μB": 0, "highest_filled_orbital": {"eV": 0.02, "percent_on_the_guest": 0}, "lowest_empty_orbital": {"eV": 0.51, "percent_on_the_guest": 0}}}}, "HSE06": {"moments_and_shares": "Hirshfeld's and Voronoi's, in our DFT code", "nearest_atoms_of_the_replaced_atom_Å": {"S": [2.39, 2.39, 2.39, 2.39, 2.39, 2.39]}, "by_charge": {"0": {"nearest_atoms_Å": {"S": [2.57, 2.57, 2.58, 2.58, 2.58, 2.6]}, "guest_off_its_site_Å": 0.06, "largest_move_of_a_host_atom_Å": 0.27, "the_cell's_moment_μB": 1, "moment_on_the_guest_μB": 0.01, "highest_filled_orbital": {"eV": -0.53, "percent_on_the_guest": 2}, "lowest_empty_orbital": {"eV": 0.23, "percent_on_the_guest": 2}}, "-1": {"nearest_atoms_Å": {"S": [2.57, 2.57, 2.57, 2.58, 2.58, 2.59]}, "guest_off_its_site_Å": 0.03, "largest_move_of_a_host_atom_Å": 0.23, "the_cell's_moment_μB": 2, "moment_on_the_guest_μB": 0.02, "highest_filled_orbital": {"eV": -0.32, "percent_on_the_guest": 2}, "lowest_empty_orbital": {"eV": 0.48, "percent_on_the_guest": 2}}, "-2": {"nearest_atoms_Å": {"S": [2.56, 2.56, 2.57, 2.57, 2.58, 2.59]}, "guest_off_its_site_Å": 0.04, "largest_move_of_a_host_atom_Å": 0.26, "the_cell's_moment_μB": 1, "moment_on_the_guest_μB": 0.01, "highest_filled_orbital": {"eV": -0.16, "percent_on_the_guest": 2}, "lowest_empty_orbital": {"eV": 0.59, "percent_on_the_guest": 2}}, "-3": {"nearest_atoms_Å": {"S": [2.56, 2.56, 2.56, 2.56, 2.57, 2.57]}, "guest_off_its_site_Å": 0.02, "largest_move_of_a_host_atom_Å": 0.23, "the_cell's_moment_μB": 0, "highest_filled_orbital": {"eV": -0.02, "percent_on_the_guest": 2}, "lowest_empty_orbital": {"eV": 0.81, "percent_on_the_guest": 2}}}}, "DD-RSH-CAM": {"moments_and_shares": "Hirshfeld's and Voronoi's, in our DFT code", "nearest_atoms_of_the_replaced_atom_Å": {"S": [2.39, 2.39, 2.39, 2.39, 2.39, 2.39]}, "by_charge": {"0": {"nearest_atoms_Å": {"S": [2.57, 2.57, 2.58, 2.58, 2.58, 2.6]}, "guest_off_its_site_Å": 0.06, "largest_move_of_a_host_atom_Å": 0.27, "the_cell's_moment_μB": 1, "moment_on_the_guest_μB": 0.01, "highest_filled_orbital": {"eV": -0.5, "percent_on_the_guest": 2}, "lowest_empty_orbital": {"eV": 0.26, "percent_on_the_guest": 2}}, "-1": {"nearest_atoms_Å": {"S": [2.57, 2.57, 2.57, 2.58, 2.58, 2.59]}, "guest_off_its_site_Å": 0.03, "largest_move_of_a_host_atom_Å": 0.23, "the_cell's_moment_μB": 2, "moment_on_the_guest_μB": 0.02, "highest_filled_orbital": {"eV": -0.32, "percent_on_the_guest": 2}, "lowest_empty_orbital": {"eV": 0.51, "percent_on_the_guest": 2}}, "-2": {"nearest_atoms_Å": {"S": [2.56, 2.56, 2.57, 2.57, 2.58, 2.59]}, "guest_off_its_site_Å": 0.04, "largest_move_of_a_host_atom_Å": 0.26, "the_cell's_moment_μB": 1, "moment_on_the_guest_μB": 0.01, "highest_filled_orbital": {"eV": -0.18, "percent_on_the_guest": 2}, "lowest_empty_orbital": {"eV": 0.62, "percent_on_the_guest": 2}}, "-3": {"nearest_atoms_Å": {"S": [2.56, 2.56, 2.56, 2.56, 2.57, 2.57]}, "guest_off_its_site_Å": 0.02, "largest_move_of_a_host_atom_Å": 0.23, "the_cell's_moment_μB": 0, "highest_filled_orbital": {"eV": -0.03, "percent_on_the_guest": 2}, "lowest_empty_orbital": {"eV": 0.84, "percent_on_the_guest": 2}}}}}, "structure": {"host": {"relaxed_in": "r²SCAN+rVV10", "relaxed_by": "our DFT code", "cell": {"a": 3.175, "c": 18.585}, "sites": [["Mo", "3a", 0, 0, 0], ["S", "3a", 0, 0, 0.2497], ["S", "3a", 0, 0, 0.417]], "starting_structure": "a measured one from the Crystallography Open Database"}, "defect_in_r²SCAN+rVV10": {"supercell_vectors_Å": [[6.351, -3.667, -6.195], [0.0, 7.333, -6.195], [6.351, 3.667, 6.195]], "the_16_nearest_atoms_from_the_guest_by_charge_Å": {"0": [["S", 1.76, -1.03, 1.56], ["S", -1.76, -1.03, 1.56], ["S", 0.0, 2.05, 1.56], ["S", 1.73, -1.01, -1.64], ["S", -1.72, -1.01, -1.64], ["S", 0.0, 2.02, -1.64], ["Mo", -1.55, 2.82, -0.05], ["Mo", -3.22, -0.11, -0.06], ["Mo", 1.56, 2.82, -0.05], ["Mo", 3.23, -0.11, -0.05], ["Mo", -1.63, -2.8, -0.05], ["Mo", 1.64, -2.8, -0.05], ["S", -3.13, 1.79, 1.47], ["S", 3.14, 1.79, 1.47], ["S", -3.13, 1.79, -1.58], ["S", 3.14, 1.79, -1.58]], "-1, not settled": [["S", 0.0, 2.04, 1.57], ["S", -1.76, -1.02, 1.57], ["S", 1.76, -1.02, 1.58], ["S", 1.74, -1.0, -1.62], ["S", -1.74, -1.0, -1.62], ["S", 0.0, 2.02, -1.61], ["Mo", 1.67, -2.77, -0.03], ["Mo", -1.67, -2.77, -0.03], ["Mo", 3.24, -0.06, -0.03], ["Mo", -3.24, -0.06, -0.03], ["Mo", 1.56, 2.84, -0.03], ["Mo", -1.56, 2.84, -0.03], ["S", 0.0, -3.63, 1.5], ["S", 3.14, 1.82, 1.5], ["S", -3.14, 1.82, 1.5], ["S", 3.14, 1.82, -1.56]], "-2": [["S", 1.75, -1.03, 1.57], ["S", -1.75, -1.04, 1.57], ["S", 1.74, -1.03, -1.6], ["S", -1.74, -1.03, -1.6], ["S", 0.0, 2.05, 1.58], ["S", 0.0, 2.04, -1.61], ["Mo", -3.23, -0.11, -0.02], ["Mo", 3.23, -0.1, -0.02], ["Mo", -1.56, 2.84, -0.02], ["Mo", 1.57, 2.83, -0.02], ["Mo", -1.63, -2.81, -0.02], ["Mo", 1.64, -2.81, -0.02], ["S", -3.12, 1.79, 1.5], ["S", 3.14, 1.79, 1.5], ["S", -3.12, 1.79, -1.54], ["S", 3.14, 1.79, -1.55]], "-3": [["S", 1.75, -1.02, 1.57], ["S", -1.75, -1.02, 1.57], ["S", 1.73, -1.01, -1.59], ["S", -1.74, -1.01, -1.59], ["S", 0.0, 2.04, 1.56], ["S", 0.0, 2.02, -1.59], ["Mo", 3.23, -0.06, -0.02], ["Mo", -3.24, -0.06, -0.02], ["Mo", 1.66, -2.78, -0.02], ["Mo", -1.66, -2.78, -0.02], ["Mo", 1.57, 2.84, -0.02], ["Mo", -1.57, 2.84, -0.02], ["S", 3.14, 1.81, 1.51], ["S", -3.14, 1.81, 1.51], ["S", 0.0, -3.63, 1.51], ["S", 3.14, 1.81, -1.54]]}}}, "notes": {"on all the methods": ["Charges from +1 to −5 were calculated, in a supercell of 48 atoms whose images lie 9.6 Å apart. There, at one mean-value k-point, away from Γ, VASP relaxed 67 defect structures with PBEsol, and then, with r²SCAN+rVV10, the best at each charge that the defect held. A relaxation stops, often at its first step in the second functional, once it is predicted to gain under 4 meV more in the first or 8 meV in the second (16 after its first step), and that gain is counted. One that runs out of steps may have up to 50 meV left. The size correction (after Kumagai and Oba) uses a static permittivity of 5.9 to 14.9 by axis. That correction takes the crystal as uniform, and served for the search's comparisons of sites, structures and spins in PBEsol and r²SCAN+rVV10, and for relaxation energies. For the formation energies and levels it was then replaced, in each functional and supercell, by a like correction for a Gaussian charge in a stack of dielectric slabs, one for each layer, with 0.7 Å of vacuum between them and the same overall permittivities. That includes a dipole across the nearest gap between layers, whose size was matched to the far atoms' potentials. None of the tests against measurements used the slabs. Of the structures in PBEsol, 32 began from random distortions, at charges of +1, 0, −1, −2, −3 and −4. Where PBEsol left other forms near the best there, the lowest few were relaxed in r²SCAN+rVV10 too. That stage found no clearly lower state that is counted. Its best at −5 was so far from stable in PBEsol that it was taken no further.", "Only the nearest neighbours are listed, so longer bonds may be left out.", "Every value leaves out spin–orbit coupling, which in r²SCAN+rVV10 narrows the host's gap by 0.03 eV (3%).", "The host was relaxed with its symmetry kept. On a coarser k-mesh that both codes took, VASP's gap with the supercell's PAW files differs from our DFT code's in HSE06 by +0.014 eV (+1.0%), and in DD-RSH-CAM by +0.005 eV (+0.4%).", "DD-RSH-CAM's share of exact exchange comes from the electronic permittivity in r²SCAN, and wasn't made self-consistent. Fitted to the screening in the random-phase approximation on r²SCAN's bands, its inverse range is 1.39 Å⁻¹.", "The search can still miss a lower structure. In 91 settled defects of a random sample, twelve further random starting structures at each charge that they held lowered the least energy at some Fermi level by over 0.1 eV in 11, in r²SCAN's first supercell. The median of those falls was 0.4 eV (17% of the gap), and the largest 1.9 eV. Counting unstable charges too, 27 of 424 states fell by over 0.1 eV. This record's values include no such further random structures.", "To scale any error here, 0.1 eV is 7% of this crystal's gap in HSE06. The tests and other runs of ours that the methods' notes cite mostly used earlier builds of the programs."], "on r²SCAN+rVV10": ["Aligned by the mean electrostatic potential, HSE06's valence-band top lies 0.29 eV below r²SCAN+rVV10's, and its conduction-band bottom 0.11 eV above r²SCAN+rVV10's, whose gap is 1.03 eV with the supercell's settings. Unless it is said below, a deep level stays put while those edges move, so its depth changes by that edge's shift.", "With r²SCAN+rVV10, VASP also relaxed the states that are stable or nearly so in a larger supercell, of 96 atoms whose images lie 12.7 Å apart, and corrected them likewise. That changed their energies by +0.10 eV at 0, +0.05 eV at −1, +0.07 eV at −2 and +0.11 eV at −3. In that cell they and the perfect crystal were last relaxed with four k-points in place of one, which by itself changed their energies by up to 0.09 eV. One more state was run in that cell, but at a charge of +1, a filled level lies too near an empty one there to be sure that it holds its electrons, so its energy is less sure. The results include those changes, while the structures and the relaxation that follows a capture are the first cell's. Any other charge takes the change of the nearest one that was repeated. Counting from the valence-band top, the first cell alone gave (0/−1) at 0.26 eV; (−1/−2) at 0.74 eV; (−2/−3) at 1.14 eV.", "No positive state was found to be stable in the gap (though the crossing (+1/0) lies only 0.18 eV inside the valence band).", "At a charge of −3, it has 6 S at 2.56 Å, where Mo had 6 S at 2.40 Å. At a charge of −2, with one unpaired electron and 72% of the atoms' spin on five Mo, it has 6 S at 2.58 Å, where Mo had 6 S at 2.40 Å. At a charge of −1, with two unpaired electrons and 82% of the atoms' spin on six Mo, it has 6 S at 2.58 Å, where Mo had 6 S at 2.40 Å. At a charge of 0, with one unpaired electron and 76% of the atoms' spin on four Mo, it has 6 S at 2.57 to 2.60 Å, where Mo had 6 S at 2.40 Å.", "At a charge of −2 the defect can capture a hole from the valence-band top, which frees 0.76 eV. The atoms then move, by 0.9 amu^½ Å in mass-weighted distance, and give 0.04 eV to phonons, so the emission peaks at 0.71 eV. They relax too little within the cell for the phonons' energy to be told from noise, but by a classical estimate the band is 0.11 eV wide at half its height at 300 K. As it came, that energy is 31 meV, for a Huang–Rhys factor of 1.5, which is only for information. The two states' parabolas cross 2.8 eV up, which is the classical barrier to capture without light. Any error in HSE06's gap passes into these energies. With so little relaxation the barrier can't be told from noise either. In our tests of an earlier version of this method in GaN, emission peaks were 0.15 to 0.9 eV too low, or 4 to 26% of its gap.", "Each layer's mean position in its plane was held, since in a supercell one defect can make whole layers slide, as it couldn't in a large crystal. The spin isn't settled, since in the first supercell, with no unpaired electrons the charge of −1 lies only about 0.07 eV higher than with two. That near the conduction-band bottom, and at so high a charge, (−2/−3) may not lie in the gap at all, given the error of the correction for the cell's size.", "The size correction reaches 3.4 eV in the first supercell, so the energy at a charge of −3 and −4 is less sure.", "The chemical potentials rest on energies at 0 K in r²SCAN+rVV10, by our DFT code, of the elements, the host and any competing phases, each relaxed within its symmetry and searched for lower magnetic states in small cells. Those phases were picked from lists of known and predicted crystals by earlier calculations and learned potentials' estimates, so one may have been missed. Unmeasured cells that seem to be only the host with a little of the guest weren't counted.", "The formation energy depends only on the difference between the two chemical potentials, and other pairs may give the same."], "on HSE06": ["Our DFT code then relaxed the perfect cell and nine of the defect's structures in HSE06, on the same lattice but without dispersion forces. The perfect cell's atoms moved by up to 0.02 Å, which gained 0.12 eV, and the defect's structures were given the same moves beforehand. The valence-band top and the gap of 1.30 eV are HSE06's by our DFT code for the crystal's own cell, whose atoms were relaxed likewise, but on a k-mesh and with its symmetry kept. That narrowed the gap by 0.13 eV.", "At each structure's end our DFT code searched for a lower electronic state, with the net spin free. The atoms were held in that search, so it can miss a state that is lower only once they have moved. For the states that count it found none more than 0.03 eV lower.", "With r²SCAN+rVV10, VASP also relaxed the states that are stable or nearly so in a larger supercell, of 96 atoms whose images lie 12.7 Å apart, and corrected them likewise. That changed their energies by +0.10 eV at 0, +0.05 eV at −1, +0.07 eV at −2 and +0.11 eV at −3. In that cell they and the perfect crystal were last relaxed with four k-points in place of one, which by itself changed their energies by up to 0.09 eV. One more state was run in that cell, but at a charge of +1, a filled level lies too near an empty one there to be sure that it holds its electrons, so its energy is less sure. HSE06 wasn't run in that cell, and its energies at those charges are given the same changes. Any other charge takes the change of the nearest one that was repeated.", "As the Fermi level rises through the gap, the defect's charge goes from 0 to −1, then −2, then −3. (0/−1) lies 0.05 eV above the valence-band top and 1.25 eV below the conduction-band bottom. (−1/−2) lies 0.62 eV above the valence-band top and 0.68 eV below the conduction-band bottom. (−2/−3) lies 1.07 eV above the valence-band top and 0.23 eV below the conduction-band bottom. No positive state was found to be stable in the gap (though the crossing (+1/0) lies only 0.35 eV inside the valence band).", "Counting from the valence-band top, the study from r²SCAN+rVV10's energies, in HSE06's gap of 1.43 eV on r²SCAN's structure, has (0/−1) at 0.21 eV; (−1/−2) at 0.76 eV; (−2/−3) at 1.18 eV.", "At a charge of −3, it has 6 S at 2.56 Å, where Mo had 6 S at 2.39 Å. At a charge of −2, with one unpaired electron and 82% of the atoms' spin on six Mo, it has 6 S at 2.57 Å, where Mo had 6 S at 2.39 Å. At a charge of −1, with two unpaired electrons and 75% of the atoms' spin on six Mo, it has 6 S at 2.58 Å, where Mo had 6 S at 2.39 Å. At a charge of 0, with one unpaired electron and 53% of the atoms' spin on two Mo, it has 6 S at 2.57 to 2.60 Å, where Mo had 6 S at 2.39 Å.", "The defect's own relaxation in HSE06 gained 0.03 eV at +1, 0.02 eV at 0, 0.02 eV at −1, 0.01 eV at −2, 0.01 eV at −3 and 0.01 eV at −4.", "At a charge of −1 the defect can capture an electron from the conduction-band bottom, which frees 0.68 eV. The atoms then move, by 0.8 amu^½ Å in mass-weighted distance, and give 0.03 eV to phonons, so the emission peaks at 0.66 eV. They relax too little within the cell for the phonons' energy to be told from noise, but by a classical estimate the band is 0.09 eV wide at half its height at 300 K. As it came, that energy is 33 meV, for a Huang–Rhys factor of 0.8, which is only for information. The two states' parabolas cross 4.1 eV up, which is the classical barrier to capture without light. Any error in HSE06's gap passes into these energies. With so little relaxation the barrier can't be told from noise either. This hybrid's light, as it's calculated here, wasn't checked against measurement. This capture's relaxation rests on one k-point in the first supercell, and has no usable check on more. ", "Each layer's mean position in its plane was held, since in a supercell one defect can make whole layers slide, as it couldn't in a large crystal. That near the conduction-band bottom, and at so high a charge, (−2/−3) may not lie in the gap at all, given the error of the correction for the cell's size."], "on DD-RSH-CAM": ["Our DFT code then relaxed the perfect cell and nine of the defect's structures in DD-RSH-CAM, on the same lattice but without dispersion forces. The perfect cell's atoms moved by up to 0.02 Å, which gained 0.13 eV, and the defect's structures were given the same moves beforehand. The valence-band top and the gap of 1.32 eV are DD-RSH-CAM's by our DFT code for the crystal's own cell, whose atoms were relaxed likewise, but on a k-mesh and with its symmetry kept. That narrowed the gap by 0.13 eV. DD-RSH-CAM's share of exact exchange falls from 100% at short range to 8% at long range, which is the inverse of the crystal's electronic permittivity, and is half way between at 0.3 Å. Where a band edge is made of d levels whose shell isn't full, DD-RSH-CAM's gap can be far too wide: by 1 to 3 eV in the monoxides from MnO to NiO (Liu et al., 2020, J. Phys.: Condens. Matter 32, 015502). In our tests it is 0.7 eV too wide in TiO₂, whose shell is empty, and in LiCoO₂, whose cobalt has no moment, it is 6.5 eV where HSE06 gives 4.2.", "At each structure's end our DFT code searched for a lower electronic state, with the net spin free. The atoms were held in that search, so it can miss a state that is lower only once they have moved. For the states that count it found none more than 0.03 eV lower.", "With r²SCAN+rVV10, VASP also relaxed the states that are stable or nearly so in a larger supercell, of 96 atoms whose images lie 12.7 Å apart, and corrected them likewise. That changed their energies by +0.10 eV at 0, +0.05 eV at −1, +0.07 eV at −2 and +0.11 eV at −3. In that cell they and the perfect crystal were last relaxed with four k-points in place of one, which by itself changed their energies by up to 0.09 eV. One more state was run in that cell, but at a charge of +1, a filled level lies too near an empty one there to be sure that it holds its electrons, so its energy is less sure. DD-RSH-CAM wasn't run in that cell, and its energies at those charges are given the same changes. Any other charge takes the change of the nearest one that was repeated.", "As the Fermi level rises through the gap, the defect's charge goes from 0 to −1, then −2, then −3. (0/−1) lies 0.07 eV above the valence-band top and 1.25 eV below the conduction-band bottom. (−1/−2) lies 0.63 eV above the valence-band top and 0.69 eV below the conduction-band bottom. (−2/−3) lies 1.08 eV above the valence-band top and 0.24 eV below the conduction-band bottom. No positive state was found to be stable in the gap (though the crossing (+1/0) lies only 0.31 eV inside the valence band).", "Counting from the valence-band top, the study from r²SCAN+rVV10's energies, in HSE06's gap of 1.4 eV, has (0/−1) at 0.21 eV; (−1/−2) at 0.76 eV; (−2/−3) at 1.18 eV. That puts (0/−1) 1.22 eV, (−1/−2) 0.67 eV and (−2/−3) 0.24 eV below HSE06's conduction-band bottom.", "At a charge of −3, it has 6 S at 2.56 Å, where Mo had 6 S at 2.39 Å. At a charge of −2, with one unpaired electron and 82% of the atoms' spin on six Mo, it has 6 S at 2.57 Å, where Mo had 6 S at 2.39 Å. At a charge of −1, with two unpaired electrons and 75% of the atoms' spin on six Mo, it has 6 S at 2.58 Å, where Mo had 6 S at 2.39 Å. At a charge of 0, with one unpaired electron and 53% of the atoms' spin on two Mo, it has 6 S at 2.57 to 2.60 Å, where Mo had 6 S at 2.39 Å.", "The defect's own relaxation in DD-RSH-CAM gained 0.02 eV at +1, 0.02 eV at 0, 0.02 eV at −1, 0.01 eV at −2, 0.01 eV at −3 and 0.01 eV at −4.", "At a charge of −1 the defect can capture an electron from the conduction-band bottom, which frees 0.69 eV. The atoms then move, by 0.8 amu^½ Å in mass-weighted distance, and give 0.03 eV to phonons, so the emission peaks at 0.66 eV. They relax too little within the cell for the phonons' energy to be told from noise, but by a classical estimate the band is 0.08 eV wide at half its height at 300 K. As it came, that energy is 33 meV, for a Huang–Rhys factor of 0.8, which is only for information. The two states' parabolas cross 4.4 eV up, which is the classical barrier to capture without light. Any error in DD-RSH-CAM's gap passes into these energies. With so little relaxation the barrier can't be told from noise either. This hybrid's light, as it's calculated here, wasn't checked against measurement. This capture's relaxation rests on one k-point in the first supercell, and has no usable check on more. ", "Each layer's mean position in its plane was held, since in a supercell one defect can make whole layers slide, as it couldn't in a large crystal. That near the conduction-band bottom, and at so high a charge, (−2/−3) may not lie in the gap at all, given the error of the correction for the cell's size."]}, "run_times": ["HSE06 single point, with a search for lower states, in our DFT code, 2 runs (48 atoms): 139 to 353 s each on 8 vCPUs (AMD EPYC, Intel Xeon).", "HSE06 relaxation, with a search for lower states, in our DFT code, 10 runs (48 atoms): 68 to 1,560 s each on 8 vCPUs (AMD EPYC, Intel Xeon).", "HSE06 band edges of the host in our DFT code (3 atoms): 7 s on 16 vCPUs (AMD EPYC).", "HSE06 relaxation of the host's own cell in our DFT code (3 atoms): 12 s on 8 vCPUs (AMD EPYC).", "HSE06 band edges of the host in our DFT code (3 atoms): 26 s on 8 vCPUs (Intel Xeon).", "DD-RSH-CAM single point, with a search for lower states, in our DFT code, 2 runs (48 atoms): 165 to 643 s each on 8 vCPUs (AMD EPYC).", "DD-RSH-CAM relaxation, with a search for lower states, in our DFT code, 10 runs (48 atoms): 103 to 2,197 s each on 8 vCPUs (AMD EPYC, Intel Xeon).", "DD-RSH-CAM band edges of the host in our DFT code (3 atoms): 7 s on 16 vCPUs (AMD EPYC).", "DD-RSH-CAM relaxation of the host's own cell in our DFT code (3 atoms): 15 s on 8 vCPUs (Intel Xeon).", "DD-RSH-CAM band edges of the host in our DFT code (3 atoms): 17 s on 8 vCPUs (Intel Xeon).", "HSE06 single point of a reference in our DFT code, 2 runs (1 atoms): 11 to 14 s each on 8 vCPUs (AMD EPYC).", "r²SCAN+rVV10 single point, with a search for lower states, in our DFT code, 5 runs (48 atoms): 51 to 298 s each on 8 vCPUs (AMD EPYC).", "r²SCAN+rVV10 single point of a reference in our DFT code, 2 runs (1 atoms): 4 to 5 s each on 8 vCPUs (AMD EPYC, Intel Xeon).", "G₀W₀ of the host in our DFT code (3 atoms): 116 s on 16 vCPUs (Intel Xeon).", "G₀W₀ of a doped supercell in our DFT code (48 atoms): 48 s on 16 vCPUs (Intel Xeon)."]}